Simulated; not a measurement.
{"formula": "CaCu4ZnGa2", "space_group": "R-3m", "property": "orbital make-up of the electronic states", "method": {"name": "r²SCAN, with Löwdin's projections of the states", "program": "our DFT code", "known_error": "In our tests on 61 crystals, our DFT code and VASP agreed within 0.05 eV on a centre and 1 point on a share nine times in ten, but another choice of orbitals often changes a share by 10 to 60% of itself, and typically moves a centre by 0.1 eV, or by 0.3 for an early metal's d and 0.7 for a metal's p."}, "notes": ["Our DFT code projects the states on free atoms' orbitals, made orthogonal by Löwdin's method, and our own script averages over energy, so counts and shares are approximate.", "A shell's centre is the mean energy of the middle 80% of its filled states, over all its element's atoms, and its marks are the means around their 10% and 90% points. Its count includes its share of the bonds, so a formally empty shell has one too.", "In our tests against measurement (in arXiv:1505.05245 and arXiv:2007.11150), r²SCAN put the d states of Zn and Cd 1.6 to 3.2 eV too high.", "Energies are from the Fermi level, and states are counted down to −12 eV, or −17 for Zn 3d, Ga 4s and Ga 4p. A shell may have gaps between its marks, so its centre is a mean and needn't be a level. Weight in a distant band can pull a mark far out, and the centre too.", "Densities of states are of both spins, and are converged to about 5%, except beside narrow peaks and in dips. Those at the Fermi level are averaged over about 0.1 eV, so beside a steep edge they take in its tail.", "The rest of the states lies in shells that aren't named, such as most elements' outer s, or in no orbital, as between the atoms. Most metals' empty p shells aren't projected on, so their neighbours' counts and shares take in part of that weight.", "The empty d shell of Ca is projected on for the shares, and not for the counts.", "The d shell of Ca is wide enough to take in part of the neighbours' states, so its weight at the Fermi level can be too high."], "values": {"filled_shells": {"Cu 3d": {"electrons_per_atom": 9.8, "centre_eV": -3.37, "lower_mark_eV": -4.4, "upper_mark_eV": -2.6}, "Zn 3d": {"electrons_per_atom": 10.0, "centre_eV": -7.86, "lower_mark_eV": -8.2, "upper_mark_eV": -7.1}, "Ga 4s": {"electrons_per_atom": 1.5, "centre_eV": -6.69, "lower_mark_eV": -9.2, "upper_mark_eV": -1.7}, "Ga 4p": {"electrons_per_atom": 3.1, "centre_eV": -3.04, "lower_mark_eV": -6.6, "upper_mark_eV": -0.5}}, "states_at_the_fermi_level_per_eV_per_atom": 0.35, "mean_states_per_eV_per_atom_in_ranges_from_the_fermi_level": {"−1.5 to 0 eV": 0.37, "−0.3 to 0 eV": 0.34, "0 to 0.3 eV": 0.34, "0 to 1.5 eV": 0.31}, "shares_at_the_fermi_level_percent": {"Ga 4p": 39, "Ca 3d": 17, "Cu 3d": 14, "Ga 4s": 4, "the rest": 25}, "states_at_the_fermi_level_per_eV_per_atom_of_its_element": {"Ca 3d": 0.49, "Cu 3d": 0.1, "Zn 3d": 0.009, "Ga 4s": 0.063, "Ga 4p": 0.55}}, "structure": {"cell": {"a": 4.121, "c": 25.699}, "sites": [["Ca", "3a", 0, 0, 0], ["Cu", "6c", 0, 0, 0.1335], ["Cu", "6c", 0, 0, 0.4084], ["Zn", "3b", 0, 0, 0.5], ["Ga", "6c", 0, 0, 0.2429]], "relaxed_in": "r²SCAN", "starting_structure": "a calculated one from the Alexandria database"}, "ground_state": {"method": "r²SCAN", "program": "our DFT code", "energy_above_hull_meV_per_atom": 112, "magnetic_order": "none"}, "notes_on_the_results": {"notes": ["Within 1.5 eV of the Fermi level the density of states, per eV and atom and averaged over about 0.1 eV, is highest (0.46) at the lower end of that range. Within 1.5 eV of the Fermi level it is lowest (0.25) at +0.90 eV."]}, "run_times": {"this_property": ["Our DFT code, r²SCAN single point with density of states, 2 runs (8 atoms, 10×10×10 k-mesh, 19×19×19 k-mesh for the density of states): 28 to 57 s each on 16 vCPUs (Intel Xeon).", "Of these, the runs added for the analysis of the shells (methods run: r²SCAN) used 7.5 vCPU-minutes.", "Of these, the runs added for the analysis of the Fermi level (methods run: r²SCAN) used 15 vCPU-minutes.", "A calculation may also rest on runs that weren't added for it."]}}